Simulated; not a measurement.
{"title": "On amorphous HfO₂ with 6.7 F per nm², one Hf atom takes 1 Br in exchange for the surface's halide", "sort": "ligand exchange", "process": "A model of a step in thermal atomic layer etching. Materials and reagents are varied systematically, so this pair needn't be a known or workable etch.", "surface": "amorphous HfO₂ with 6.7 F per nm². The reacting atom is one of the top Hf atoms, chosen for its bonds to F. As prepared it has 5 F and 1 O as neighbours, of which 1 F is terminal. But the starting surface here is a rebuilt form that a search found, 0.21 eV below the prepared one in r²SCAN+rVV10, in which the Hf atom has 5 F and 1 O as neighbours. An O and an F beside that atom have traded sites.", "notation": "Each energy is that of its equation's right side less the left, so it's negative where energy is released. What isn't in square brackets is a gas.", "series": [{"series": "On fluorides and fluorinated surfaces, a metal atom takes 1 Br in exchange for the surface's halide", "what_changes": "the surface", "here": "amorphous HfO₂ with 6.7 F per nm²"}, {"series": "On surfaces of HfO₂ that end in a halide, a metal atom takes 1 Br in exchange for the surface's halide", "what_changes": "the face or the site", "here": "amorphous HfO₂ with 6.7 F per nm²"}, {"series": "On amorphous HfO₂ with 6.7 F per nm², one Hf atom takes 1 of an anionic ligand in exchange for the surface's halide", "what_changes": "the ligand", "here": "Br"}, {"series": "On amorphous HfO₂ with 6.7 F per nm², one Hf atom takes one Br after another", "what_changes": "their number", "here": 1}], "method": {"slab": "The slab was cut from a glass that the learned potential PET-MAD-S 1.6 quenched from the melt, and that r²SCAN+rVV10 relaxed to zero stress. Its lower part is held, and carries three split water molecules. That potential placed the water, and annealed the slab, and r²SCAN+rVV10 then chose among several forms. The top's F atoms took the places of the hydroxyls from four split water molecules. For this record DFT relaxed all but the 49 held atoms of the slab's 97 (Hf₂₈H₆O₅₅F₈), in a periodic cell of 11.05 by 10.82 Å at 92° (1.19 nm²) that is 32.5 Å high.", "dft": "Plane-wave PAW DFT in our DFT code, with a cutoff of 570 eV (around which the plane waves fade out), the Γ point alone, Gaussian smearing of 0.02 eV and a dipole correction. Each gas is one molecule in a box, at the same cutoff. Structures were converged on r²SCAN+rVV10's own forces, to 0.03 eV/Å unless a doubt says otherwise, by our optimiser, in which a learned potential only chooses the next point. Each energy is then a single point with a search for lower electronic states, magnetic ones included. The values in HSE06-D3(BJ), rev-vdW-DF2, RPBE and ωB97M-V are such single points on r²SCAN+rVV10's structures, and not those methods' own minima or saddles. RPBE has no dispersion term, so can put a state that dispersion binds, as it does a large adsorbed molecule, far too high.", "search": "Each changed surface was searched with the potential PET-MAD-S 1.6, learned from r²SCAN without spin, with D3(BJ) added, in 144 to 528 relaxations from random starts, short hot dynamics, ligands placed anew and hops of anions. Only forms in which every ligand is whole and bonded to the reacting atom, and no other metal atom has moved by over 1.6 Å, were counted. Those counts include a deeper search, from new starts and with more moves of anions, for the surface without its Hf atom and 4 F. The vacancy was also searched without the limit on moves, which gained 0.1 eV at most. More starts were then made from these states' forms and their relatives' (with other ligands, or more or fewer, on this slab or a like one), and most were first relaxed and ranked with a second learned potential. Such a start led DFT to the given form of [the starting surface] and [the surface with 1 Br on its Hf atom and 1 F fewer]. This record's counts and times leave out that ranking, and the starts that weren't kept. Molecules' shapes and spins were searched with the learned potential OrbMol-v2. DFT relaxed the lowest one or few of each, and its own lowest is given. A lower form may exist."}, "known_errors": ["This sort missed our check against the temperatures at which chlorosilanes and TiCl₄ begin to etch fluoride powders, which tests only an order. Over 17 cases, the energy of an atom's whole removal from one flat face in r²SCAN+rVV10 put 28 of 38 like pairs (74%) in the measured order, where the mark was 75% and chance gives 50%. Those cases rest on seven slabs, and no other ligand or sort of surface was tested.", "A search with twice the effort and another seed led DFT to a form of one of the changed surfaces over 0.1 eV lower in 11 of 46 repeated cases (by up to 1.33 eV). Those repeats were made without any deeper search. On halides, slabs with 1.5 to 2.1 times the atoms changed 12 cases' energies by 0.076 eV on average (2.1% of their mean size), and by at most 0.22. VASP, on the same structures and where it found the same total moments, changed 26 cases' energies by 0.035 eV on average (1.3% of their mean size), and by at most 0.18. A finer k-mesh changed 24 cases' energies by 0.007 eV on average (0.2% of their mean size), and by at most 0.08.", "With two or more ligands on the atom, one search alone can miss a far lower form. ", "Molecules and crystals passed our check of the changes between like cases, against measured or tabulated enthalpies, which include the vibrations that these energies lack. r²SCAN+rVV10's mean errors, with their shares of the enthalpies' mean size, were 0.17 eV (5%) for 19 sublimations of halides, 0.10 eV (9%) for 13 gaseous dimers and adducts, 0.31 eV (33%) for 9 gas reactions that each exchange two to four F for Cl (half of it from InF₃ alone) and 0.33 eV (35%) for 4 reactions that form gaseous acetylacetonates. In the first two groups its values mostly lie above the enthalpies. On r²SCAN+rVV10's structures the four shares were 4, 8, 50 and 52% in HSE06-D3(BJ); 11, 10, 39 and 46% in rev-vdW-DF2; 43, 42, 41 and 53% in RPBE; 4, 5, 35 and 24% in ωB97M-V.", "Energies are electronic ones, extrapolated to no smearing, with no zero-point, thermal or entropy terms and no spin–orbit coupling. They hold for this slab and coverage, and the slab's size wasn't varied for this case.", "These are differences between minima. No barrier was calculated, nor any decomposition of the ligands, and each gas is the one written molecule, though some would condense or form larger ones."], "doubts": ["This is one patch of 1.2 nm² of one glass, whose sites differ from each other and from other patches'."], "values": [{"quantity": "energy to take up the last ligand from its acid", "definition": "[the starting surface] + HBr → [the surface with 1 Br on its Hf atom and 1 F fewer] + HF", "eV": {"r²SCAN+rVV10": 0.17, "HSE06-D3(BJ)": -0.06, "rev-vdW-DF2": 0.16, "RPBE": 0.26, "ωB97M-V": 0.15}, "agreement": "The 4 methods with dispersion disagree on the sign, and span 0.23 eV, or 135% of r²SCAN+rVV10's value. RPBE, without dispersion, has the same sign as r²SCAN+rVV10."}, {"quantity": "energy for the atom to leave with its ligands", "definition": "[the surface with 1 Br on its Hf atom and 1 F fewer] → [the surface without its Hf atom and 4 F] + HfF₃Br", "eV": {"r²SCAN+rVV10": 4.53, "HSE06-D3(BJ)": 4.43, "rev-vdW-DF2": 3.69, "RPBE": 1.92, "ωB97M-V": 4.69}, "agreement": "The 4 methods with dispersion agree on the sign, and span 1.00 eV, or 22% of r²SCAN+rVV10's value. RPBE, without dispersion, has the same sign as r²SCAN+rVV10."}, {"quantity": "energy for the atom to leave as its plain halide", "definition": "[the starting surface] → [the surface without its Hf atom and 4 F] + HfF₄", "eV": {"r²SCAN+rVV10": 4.53, "HSE06-D3(BJ)": 4.27, "rev-vdW-DF2": 3.63, "RPBE": 1.97, "ωB97M-V": 4.66}, "agreement": "The 4 methods with dispersion agree on the sign, and span 1.03 eV, or 23% of r²SCAN+rVV10's value. RPBE, without dispersion, has the same sign as r²SCAN+rVV10."}, {"quantity": "energy of the whole removal from this site", "definition": "[the starting surface] + HBr → [the surface without its Hf atom and 4 F] + HfF₃Br + HF", "eV": {"r²SCAN+rVV10": 4.7, "HSE06-D3(BJ)": 4.37, "rev-vdW-DF2": 3.85, "RPBE": 2.18, "ωB97M-V": 4.84}, "agreement": "The 4 methods with dispersion agree on the sign, and span 0.99 eV, or 21% of r²SCAN+rVV10's value. RPBE, without dispersion, has the same sign as r²SCAN+rVV10."}, {"quantity": "energy to take up the last ligand from another reagent", "definition": "[the starting surface] + SiBr₄ → [the surface with 1 Br on its Hf atom and 1 F fewer] + SiFBr₃", "eV": {"r²SCAN+rVV10": -0.38, "HSE06-D3(BJ)": -0.46, "rev-vdW-DF2": -0.32, "RPBE": -0.2, "ωB97M-V": -0.39}, "agreement": "The 4 methods with dispersion agree on the sign, and span 0.14 eV, or 37% of r²SCAN+rVV10's value. RPBE, without dispersion, has the same sign as r²SCAN+rVV10."}, {"quantity": "energy of the whole removal from this site by that reagent", "definition": "[the starting surface] + SiBr₄ → [the surface without its Hf atom and 4 F] + HfF₃Br + SiFBr₃", "eV": {"r²SCAN+rVV10": 4.15, "HSE06-D3(BJ)": 3.97, "rev-vdW-DF2": 3.37, "RPBE": 1.73, "ωB97M-V": 4.3}, "agreement": "The 4 methods with dispersion agree on the sign, and span 0.93 eV, or 22% of r²SCAN+rVV10's value. RPBE, without dispersion, has the same sign as r²SCAN+rVV10."}], "notes": ["Around the vacancy, 1 of the surface's own O has changed site. That state's energy includes this, on which the methods can differ much."], "states": {"about": "All of these are r²SCAN+rVV10's, unless a key names another method. An atom's number is its place in the cell, and a bonded neighbour is any atom within about 1.3 times the sum of the covalent radii. A slab's gap and edges are those of the whole thin slab at its k-points, surface states and underside included, so they aren't the material's own. Where a molecule has no bound empty level, its LUMO is a state of its box. The dipole is the whole cell's, and is positive where its positive end is on top. Numbers differ from state to state. Positions are those of the reacting atom, its ligands and their bonded neighbours, or of the atoms around a vacancy, with the vacuum along +z.", "each": [{"state": "the starting surface", "formula": "Hf₂₈H₆O₅₅F₈", "other_starts_relaxed_by_dft_lie_higher_by_eV": [0.21], "bonded_neighbours_Å": {"Hf55": "F97 1.88, F72 2.07, F94 2.12, F96 2.16, F95 2.20, O81 1.94"}, "bonds_that_tie_it_to_the_surface_Å": {"Hf55": [1.94, 2.07, 2.12, 2.16, 2.2]}, "bader_charges_e": {"Hf55": 2.83}, "gap_eV": {"r²SCAN+rVV10": 4.42, "HSE06-D3(BJ)": 5.53}, "band_edges_from_the_vacuum_eV": {"r²SCAN+rVV10": {"highest_filled": -7.47, "lowest_empty": -3.05}, "HSE06-D3(BJ)": {"highest_filled": -8.19, "lowest_empty": -2.66}}, "dipole_e_Å": -0.63, "positions_Å": "Hf55 4.42 5.08 17.03; F72 5.22 3.18 17.17; O81 6.02 6.02 16.47; F94 3.00 6.65 17.15; F95 2.74 3.65 16.98; F96 3.51 5.46 15.11; F97 4.49 5.29 18.90"}, {"state": "the surface with 1 Br on its Hf atom and 1 F fewer", "formula": "Hf₂₈H₆O₅₅BrF₇", "other_starts_relaxed_by_dft_lie_higher_by_eV": [0.2, 0.29, 0.33, 0.37], "bonded_neighbours_Å": {"Hf55": "F96 1.88, F72 2.03, F94 2.12, F95 2.13, O81 1.91, Br97 3.00"}, "bonds_that_tie_it_to_the_surface_Å": {"Hf55": [1.91, 2.03, 2.12, 2.13]}, "ligands'_bonds_to_metal_atoms_Å": ["Br: Br97–Hf55 3.00, Br97–Hf74 3.09, Br97–Hf79 2.72"], "rise_from_its_starting_place_Å": 0.06, "bader_charges_e": {"Hf55": 2.78, "Br97": -0.65}, "gap_eV": {"r²SCAN+rVV10": 4.46, "HSE06-D3(BJ)": 5.58}, "band_edges_from_the_vacuum_eV": {"r²SCAN+rVV10": {"highest_filled": -7.49, "lowest_empty": -3.03}, "HSE06-D3(BJ)": {"highest_filled": -8.21, "lowest_empty": -2.63}}, "dipole_e_Å": -0.61, "positions_Å": "Hf55 4.57 5.26 17.09; F72 5.44 3.44 16.91; Hf74 4.74 1.54 15.94; Hf79 1.83 3.18 15.07; O81 6.10 6.26 16.54; F94 3.01 6.70 17.20; F95 3.57 5.45 15.22; F96 4.68 5.42 18.96; Br97 2.65 3.03 17.66"}, {"state": "HBr", "formula": "HBr", "bonded_neighbours_Å": {"H1": "Br2 1.42"}, "bader_charges_e": {"H1": 0.13, "Br2": -0.13}}, {"state": "HF", "formula": "HF", "bonded_neighbours_Å": {"H1": "F2 0.92"}, "bader_charges_e": {"H1": 0.72, "F2": -0.72}}, {"state": "the surface without its Hf atom and 4 F", "formula": "Hf₂₇H₆O₅₅F₄", "other_starts_relaxed_by_dft_lie_higher_by_eV": [0.21, 0.35, 0.42], "bonded_neighbours_Å": {"F92": "Hf82 1.91", "Hf82": "F92 1.91, O81 1.96, O67 1.99, O76 2.11, O54 2.18", "Hf77": "O23 2.00, O51 2.01, O73 2.07, O76 2.15, O53 2.24, O64 2.26", "Hf72": "O23 1.98, O57 1.99, O51 2.07, O65 2.08, F80 2.23, F75 2.34", "Hf70": "F69 1.89, O55 2.01, O78 2.05, O60 2.07, O66 2.11", "Hf24": "O44 2.00, O64 2.01, O25 2.02, O51 2.08, O10 2.11, O79 2.23", "O79": "Hf48 1.99, Hf38 2.20, Hf24 2.23", "Hf38": "O34 1.99, O29 2.05, O10 2.09, O55 2.13, O79 2.20, O83 2.29, O44 2.34"}, "gap_eV": {"r²SCAN+rVV10": 4.35, "HSE06-D3(BJ)": 5.45}, "dipole_e_Å": -0.44, "positions_Å": "Hf24 4.00 3.95 12.77; Hf38 6.21 5.76 11.69; Hf70 7.59 6.55 15.21; Hf72 4.60 1.57 15.97; Hf77 2.01 3.12 15.26; O79 4.14 6.14 12.36; Hf82 1.89 7.03 15.51; F92 3.17 6.84 16.91"}, {"state": "HfF₃Br", "formula": "HfBrF₃", "bonded_neighbours_Å": {"Hf1": "F4 1.88, F3 1.88, F2 1.88, Br5 2.47"}, "bader_charges_e": {"Hf1": 2.65, "F2": -0.69, "F3": -0.69, "F4": -0.69, "Br5": -0.6}, "homo_lumo_gap_eV": {"r²SCAN+rVV10": 6.44, "HSE06-D3(BJ)": 7.35}, "positions_Å": "Hf1 8.19 8.30 8.04; F2 8.30 9.47 6.57; F3 8.07 6.54 7.39; F4 9.76 8.46 9.05; Br5 6.22 8.85 9.42"}, {"state": "HfF₄", "formula": "HfF₄", "bonded_neighbours_Å": {"Hf1": "F5 1.89, F2 1.89, F4 1.89, F3 1.89"}, "bader_charges_e": {"Hf1": 2.78, "F5": -0.69}}, {"state": "SiBr₄", "formula": "SiBr₄", "bonded_neighbours_Å": {"Si1": "Br4 2.19, Br3 2.19, Br5 2.19, Br2 2.19"}, "bader_charges_e": {"Si1": 2.72, "Br5": -0.68}}, {"state": "SiFBr₃", "formula": "SiBr₃F", "bonded_neighbours_Å": {"Si1": "F2 1.58, Br3 2.18, Br4 2.18, Br5 2.18"}, "bader_charges_e": {"Si1": 2.94, "F2": -0.86, "Br5": -0.69}}]}, "run_times": ["r²SCAN+rVV10 relaxation in our DFT code, with the learned potential PET-MAD choosing the steps, 17 runs (92 to 97 atoms): 44 to 158 s each on 16 vCPUs (AMD EPYC, AMD EPYC 9755, Intel Xeon).", "r²SCAN+rVV10 single point in our DFT code, with a search for lower electronic states, 17 runs (92 to 97 atoms): 86 to 303 s each on 16 vCPUs (AMD EPYC, AMD EPYC 9755, Intel Xeon).", "search for low forms with the learned potential PET-MAD and D3(BJ), 4 runs (92 to 97 atoms): 970 to 3,118 s each on 16 vCPUs (AMD EPYC, Intel Xeon).", "search for low forms with the learned potential PET-MAD and D3(BJ), 2 runs (92 to 97 atoms): 1,340 to 1,864 s each on 32 vCPUs (AMD EPYC, Intel Xeon).", "rev-vdW-DF2 single point in our DFT code, with a search for lower electronic states, 4 runs (92 to 97 atoms): 72 to 149 s each on 16 vCPUs (AMD EPYC, AMD EPYC 9755, Intel Xeon 6975P-C).", "RPBE single point in our DFT code, with a search for lower electronic states, 4 runs (92 to 97 atoms): 41 to 110 s each on 16 vCPUs (AMD EPYC, AMD EPYC 9755, Intel Xeon 6975P-C).", "HSE06-D3(BJ) single point in our DFT code, with a search for lower electronic states, 2 runs (97 atoms): 20 s each on one H100.", "ωB97M-V single point in our DFT code, with a search for lower electronic states, 2 runs (97 atoms): 52 to 63 s each on one H100.", "search for a molecule's low forms with the learned potential OrbMol-v2, 6 runs (2 to 5 atoms): 9 to 16 s each on 8 vCPUs (AMD EPYC, Intel Xeon).", "r²SCAN+rVV10 relaxation of a molecule in our DFT code, with the learned potential OrbMol-v2 choosing the steps, 6 runs (2 to 5 atoms): 12 to 24 s each on 16 vCPUs (AMD EPYC).", "r²SCAN+rVV10 single point of a molecule in our DFT code, with a search for lower electronic states, 6 runs (2 to 5 atoms): 32 to 120 s each on 8 vCPUs (AMD EPYC, Intel Xeon).", "rev-vdW-DF2 single point of a molecule in our DFT code, with a search for lower electronic states, 6 runs (2 to 5 atoms): 18 to 67 s each on 8 vCPUs (AMD EPYC, Intel Xeon).", "RPBE single point of a molecule in our DFT code, with a search for lower electronic states, 6 runs (2 to 5 atoms): 9 to 17 s each on 8 vCPUs (AMD EPYC).", "HSE06-D3(BJ) single point of a molecule in our DFT code, with a search for lower electronic states, 2 runs (2 atoms): 19 to 21 s each on 8 vCPUs (AMD EPYC).", "ωB97M-V single point of a molecule in our DFT code, with a search for lower electronic states, 2 runs (2 atoms): 59 to 66 s each on 8 vCPUs (AMD EPYC).", "HSE06-D3(BJ) single point in our DFT code, with a search for lower electronic states (92 atoms): 20 s on one H200.", "ωB97M-V single point in our DFT code, with a search for lower electronic states (92 atoms): 46 s on one H200.", "HSE06-D3(BJ) single point of a molecule in our DFT code, with a search for lower electronic states (5 atoms): 26 s on 16 vCPUs (AMD EPYC).", "ωB97M-V single point of a molecule in our DFT code, with a search for lower electronic states (5 atoms): 93 s on 16 vCPUs (Intel Xeon).", "HSE06-D3(BJ) single point of a molecule in our DFT code, with a search for lower electronic states, 3 runs (5 atoms): 11 s each on one H200.", "ωB97M-V single point of a molecule in our DFT code, with a search for lower electronic states, 2 runs (5 atoms): 17 s each on one H100.", "HSE06-D3(BJ) single point in our DFT code, with a search for lower electronic states (92 atoms): 822 s on 16 vCPUs (AMD EPYC 9755).", "ωB97M-V single point in our DFT code, with a search for lower electronic states (92 atoms): 2,588 s on 16 vCPUs (AMD EPYC).", "ωB97M-V single point of a molecule in our DFT code, with a search for lower electronic states (5 atoms): 17 s on one H200."]}